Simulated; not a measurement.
{"formula": "CaTaNbIr2", "space_group": "I-4m2", "property": "relaxed structure and formation energy", "method": {"name": "r²SCAN", "program": "dft", "known_error": "On alloys and other crystals with few anions or none in our tests, it missed measured formation enthalpies by 0.05 eV per atom and volumes by 1.5% on average. Its competing phases and elements may have used any of our builds. Put on one zero, their energies agreed within 0.13 meV per atom in nine of ten, but about one magnetic run in fifty ended in another state."}, "notes": ["A learned potential took the relaxation's first steps, and DFT finished it. No distortion of lower symmetry was looked for, except any that an order of spins or orbitals brings, so the crystal may be unstable against one.", "The values with spin–orbit coupling rest on a further run, with no atom moved. All the others leave it out.", "The hull is built from a list of measured and predicted phases of these elements, in the same method. Most of those were relaxed by a learned potential and then loosely by DFT, which in a few left the potential's cell as it was.", "In our tests the cohesive energies of 22 transition metals missed by 0.4 eV per atom on average, and a compound carries its elements' errors in proportion.", "The states at the Fermi level are averaged over about 0.1 eV.", "Our list of phases has no other structure of this formula, so none was compared."], "structure": {"cell": {"a": 4.444, "c": 10.421}, "sites": [["Ca", "2a", 0, 0, 0], ["Ta", "2c", 0, 0.5, 0.25], ["Nb", "2d", 0, 0.5, 0.75], ["Ir", "4e", 0, 0, 0.3751]], "relaxed_in": "r²SCAN", "before_relaxation": {"source": "a calculated one from the Open Quantum Materials Database", "space_group": "I-4m2", "cell": {"a": 4.468, "c": 10.492}, "sites": [["Ca", "2a", 0, 0, 0], ["Ta", "2c", 0, 0.5, 0.25], ["Nb", "2d", 0, 0.5, 0.75], ["Ir", "4e", 0, 0, 0.375]]}}, "values": {"formation_energy_eV_per_atom": -0.577, "energy_above_hull_meV_per_atom": 2, "cohesive_energy_eV_per_atom": 6.72, "band_gap_eV": 0.0, "states_at_fermi_level_per_eV_per_atom": 0.55, "unenhanced_sommerfeld_coefficient_mJ_per_K2_per_mol_of_atoms": 1.29, "density_g_per_cm3": 11.27, "volume_Å3_per_atom": 20.58, "magnetic_order": "none", "formation_energy_with_spin_orbit_eV_per_atom": -0.583, "band_gap_with_spin_orbit_eV": 0.0, "states_at_fermi_level_with_spin_orbit_per_eV_per_atom": 0.54, "dimensions_of_bonding": 3, "is_polar": false, "nearest_neighbours_Å": {"Nb–Ir": 2.58, "Ta–Ir": 2.58, "Ca–Ir": 3.4}, "neighbours": {"Ca": "8 Ir at 3.40 Å, 4 Ta at 3.42 Å and 4 Nb at 3.42 Å", "Ta": "4 Ir at 2.58 Å, 4 Nb at 3.14 Å and 4 Ca at 3.42 Å [distorted cuboctahedron]", "Nb": "4 Ir at 2.58 Å, 4 Ta at 3.14 Å and 4 Ca at 3.42 Å [distorted cuboctahedron]", "Ir": "2 Ta at 2.58 Å, 2 Nb at 2.58 Å, 1 Ir at 2.60 Å and 4 Ca at 3.40 Å"}, "lowest_mixture_of_other_formulas": [{"formula": "Ca2TaIr3", "space_group": "P6_3/mmc", "share_of_atoms": 0.4, "formation_energy_eV_per_atom": -0.618, "structure_is_by_analogy": true}, {"formula": "CaTa2Ir2", "space_group": "I4/mmm", "share_of_atoms": 0.333, "formation_energy_eV_per_atom": -0.604, "structure_is_from": "OQMD"}, {"formula": "Nb3Ir", "space_group": "Pm-3n", "share_of_atoms": 0.267, "formation_energy_eV_per_atom": -0.487, "structure_is_from": "the Materials Project"}], "energy_above_that_mixture_meV_per_atom": 2}, "notes_on_the_results": {"notes": ["The formation energy is relative to fcc Ca, bcc Ta, bcc Nb and fcc Ir.", "No lower state came from starting with parallel or opposed spins."]}, "run_times": {"relaxation_and_ground_state": ["The learned potential PET-MAD, first guess at the structure, which DFT may not use (5 atoms): 10 s on 4 vCPUs (AMD EPYC).", "r²SCAN single point, 11 runs: from 7 s (5 atoms, 75 k-points, spin-polarised) to 36 s (10 atoms, 216 k-points, spin-polarised, light settings) on 4 vCPUs (AMD EPYC), summing to 2.8 min.", "r²SCAN single point (10 atoms, 256 k-points, spin-polarised, light settings): 17 s on 16 vCPUs (AMD EPYC).", "r²SCAN relaxation (5 atoms, 400 k-points, 5 steps): 18 s on 4 vCPUs (AMD EPYC).", "r²SCAN single point with band energies (5 atoms, 512 k-points, bands at 199 k-points): 19 s on 4 vCPUs (AMD EPYC).", "r²SCAN single point with density of states (5 atoms, 243 k-points, 1,944-point k-mesh for the density of states): 23 s on 4 vCPUs (AMD EPYC).", "r²SCAN+SOC single point with density of states (5 atoms, 243 k-points, 1,944-point k-mesh for the density of states): 11 s on 16 vCPUs (AMD EPYC).", "Together these used 23 vCPU-minutes."]}}